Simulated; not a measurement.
{"formula": "SrSnO3", "space_group": "I4/mcm", "property": "doping limits", "method": {"name": "r²SCAN supercells of the charged native defects, at one k-point, corrected for their size, and set against HSE06's band edges", "program": "VASP 6.6.1, with our DFT code for the band edges and the permittivity, and pydefect 0.10.1 for the correction", "known_error": "Where two crystals' limits differed by 0.75 eV or more, the one with the lower value had reached the higher measured carrier density in 26 of 26 p-type pairs, mostly against three oxides, and 36 of 47 n-type ones, and in wide gaps the limits can be too hopeful by 0.7 eV or more."}, "notes": ["The limits are from vacancies of Sr, Sn and O; interstitial Sr, Sn and O; the antisites O on Sr, O on Sn, Sr on O, Sn on O, Sn on Sr and Sr on Sn. Net charges are in brackets, with any spin. With its electrons paired, each is taken at its usual charges, or, if it has none, at growing charges of both signs, up to one that is too great for it, and beyond 4 only as far as its ions' full charges lead. Unpaired electrons are tried where one of those states has a level for them. A listed state needn't be the defect's stable one anywhere in the gap, and at a high charge may include carriers that the host traps beside it. The supercell has 60 atoms, and its images lie 9.9 Å apart. There, at one mean-value k-point, away from Γ, VASP relaxed 91 defect structures with PBEsol, and then, with r²SCAN, each defect's best at each charge that it held. A relaxation stops, often at its first step in the second functional, once it is predicted to gain under 4 meV more in the first or 8 meV in the second, and that gain is counted. One that runs out of steps may have up to 50 meV left. The size correction (after Kumagai and Oba) uses a static permittivity of 15.2 to 18.8 by axis.", "A limit is the Fermi level at which the first of these native defects costs nothing, and says nothing of whether a dopant dissolves or is shallow.", "The remaining notes are on the crystal's structure and ground state.", "A real form can lie above another if it is made at high pressure or temperature. DFT can also misrank two forms, as r²SCAN puts rutile above anatase, and hcp Co above bcc.", "The gap in r²SCAN is typically 20 to 30% too narrow, by our tests."], "caution": "Some of these results are doubtful; see the notes after them.", "values": {"host_band_gap_eV": 3.48, "p_type_limit_above_valence_band_eV": 0.92, "n_type_limit_below_conduction_band_eV": -0.98, "growth_for_these_limits": "the best for each doping"}, "structure": {"cell": {"a": 5.675, "c": 8.225}, "sites": [["Sr", "4b", 0, 0.5, 0.25], ["Sn", "4c", 0, 0, 0], ["O", "4a", 0, 0, 0.25], ["O", "8h", 0.1979, 0.6979, 0]], "relaxed_in": "r²SCAN", "starting_structure": "a calculated one from the Materials Project"}, "ground_state": {"method": "r²SCAN", "program": "our DFT code", "energy_above_hull_meV_per_atom": 7, "magnetic_order": "none"}, "notes_on_the_results": {"notes": ["Aligned by the mean electrostatic potential, HSE06's valence-band top lies 0.82 eV below r²SCAN's, and its conduction-band bottom 0.09 eV above r²SCAN's, whose gap is 2.57 eV with the supercell's settings. These values leave out spin–orbit coupling, which hardly changes the ground state's gap. The chemical potentials are bounded by the crystal's competing phases, calculated in our DFT code with r²SCAN at 0 K, and by O₂ at 1000 K and 1 bar, with free energies from CODATA and the NIST-JANAF tables. Any lower form of its own formula is ignored.", "p-type limit: 0.92 eV, counted from the valence-band top into the gap. With the Fermi level there, the O vacancy (2+) costs nothing. This is in the growth that favours p-type doping most, with chemical potentials, counted from the elements at 0 K, of −5.04 eV for Sr, −4.04 eV for Sn and −1.10 eV for O, in equilibrium with O₂ gas at 1000 K and 1 bar and solid Sr₃Sn₂O₇ from the Materials Project.", "In that growth, with the Fermi level at the valence-band top, the formation energies, in the order in which the donors would pin it, are −1.85 eV for the O vacancy (2+), −0.25 eV for Sn on Sr (2+), 0.47 eV for Sn on O (6+), 0.89 eV for Sr on O (4+), 1.01 eV for interstitial Sn (4+), 2.64 eV for Sn on O (5+, spin 1/2), 2.99 eV for Sn on O (4+), 0.90 eV for the O vacancy (+, spin 1/2), 3.46 eV for interstitial Sn (3+, spin 1/2), 3.57 eV for Sr on O (3+, spin 1/2), 2.80 eV for interstitial Sr (2+), 5.68 eV for Sn on O (3+, spin 1/2), 2.20 eV for Sn on Sr (+, spin 1/2), 5.26 eV for interstitial Sn (2+), 5.90 eV for Sr on O (2+), 6.39 eV for O on Sn (2+, spin 1), 7.92 eV for Sn on O (2+), 6.57 eV for O on Sr (+, spin 1/2) and 7.11 eV for O on Sn (+, spin 3/2). For Sr on O (+) and a lower form of Sn on O (6+) there is only a rough estimate from PBEsol, by which each would pin the Fermi level later. Around the O vacancy (2+), its 2 nearest Sn (at first 2.06 Å away) move about 0.15 Å outwards.", "n-type limit: −0.98 eV, counted from the conduction-band bottom into the gap, and so inside the band. Only with the Fermi level there would the Sn vacancy (4−) cost nothing. This is in the growth that favours n-type doping most, with chemical potentials, counted from the elements at 0 K, of −3.02 eV for Sr, 0.00 eV for Sn and −3.12 eV for O, in equilibrium with elemental Sn and solid Sr₃Sn₂O₇ from the Materials Project.", "In that growth, with the Fermi level at the conduction-band bottom, the formation energies, in the order in which the acceptors would pin it, are 3.92 eV for the Sn vacancy (4−), 1.99 eV for the Sr vacancy (2−), 2.24 eV for Sr on Sn (2−), 6.04 eV for O on Sr (4−), 3.63 eV for interstitial O (2−), 5.65 eV for the Sn vacancy (3−, spin 1/2), 6.44 eV for O on Sr (3−, spin 1/2), 8.89 eV for O on Sn (4−), 12.37 eV for Sn on O (4−), 9.38 eV for O on Sn (3−, spin 1/2), 6.75 eV for O on Sr (2−), 4.39 eV for interstitial O (−, spin 1/2), 9.46 eV for Sn on O (2−), 10.45 eV for O on Sn (2−), 5.38 eV for Sr on Sn (−, spin 1/2), 8.56 eV for Sn on O (−, spin 1/2), 8.82 eV for O on Sr (−, spin 1/2) and 12.28 eV for O on Sn (−, spin 1/2). Where a defect costs more at a greater charge, by these energies it never takes that charge with the Fermi level in the gap. For O on Sn (6−) there is only a rough estimate from PBEsol, by which it would pin the Fermi level later. Around the Sn vacancy (4−), its 6 nearest O (at first 2.05 Å away) move about 0.15 Å outwards.", "HSE06 often falls short in a gap this wide. DD-RSH-CAM, a hybrid whose exact exchange follows the crystal's screening in r²SCAN, puts the band edges 4.8 eV apart, by our DFT code and without spin–orbit coupling. In oxides that is often 0.5 eV or more too wide. With its edges in place of HSE06's, the same defects would give a p-type limit of 1.91 eV and an n-type limit of −0.63 eV. In our tests on four oxides and nitrides, published n-type limits lay within about 0.2 eV of DD-RSH-CAM's, and three p-type ones between the two hybrids'.", "O on Sr (2+), O on Sn (4+), O on Sn (3+) and the Sr vacancy (−) are left out, since each doesn't hold that charge here, and takes electrons from the valence band or from distant atoms. Sr on O (2−), Sr on O (−) and Sn on O (3−) are left out, since each doesn't hold that charge here, and gives electrons to the conduction band or to distant atoms. Whether a defect holds a charge was tested only in PBEsol or r²SCAN, so a state that is left out might be held with the Fermi level between r²SCAN's band edge and HSE06's. The n-type limit lies beyond r²SCAN's own band edge, so such a state could pin the Fermi level sooner. A hole or an electron in a wide orbital that is made of a band's own states is taken to move with that band's edge from r²SCAN to HSE06. The formation energies above include that change, which is 0.82 eV for O on Sr (+, spin 1/2), 0.82 eV for Sr on Sn (−, spin 1/2) and 0.17 eV for Sn on O (4−). Far inside a band, a charge state that wasn't calculated can form first. So may one that the defect doesn't hold at the band's edge. Such a limit can therefore be too hopeful, by up to about 1 eV.", "The remaining notes are on the crystal's structure and ground state.", "The crystal lies 7 meV per atom above another structure of this formula, a measured one (COD 9014162) in space group Pnma."]}, "run_times": {"this_property": ["Our DFT code, HSE06 single point with band energies (10 atoms, 75 k-points, bands at 3 k-points): 27 s on 16 vCPUs (AMD EPYC).", "Our DFT code, r²SCAN single point with band energies (10 atoms, 5×5×5 k-mesh, bands at 4 k-points): 6 s on 4 vCPUs (AMD EPYC).", "Our DFT code, r²SCAN DFPT Γ-point phonons, permittivity and Born charges with their ground state (10 atoms, 5×5×5 k-mesh, further k-points of its own for the field's response): 19 s on 16 vCPUs (AMD EPYC).", "pydefect, finite-size charge corrections, 130 runs: 2 to 3 s each on 4 vCPUs, summing to 5.7 min.", "Our DFT code, r²SCAN DFPT permittivity and Born charges with their ground state (10 atoms, 5×5×5 k-mesh, further k-points of its own for the field's response): 8 s on 16 vCPUs (AMD EPYC).", "Our DFT code, RPA@r²SCAN dielectric matrix at one q-point with its ground state (10 atoms, 4 k-points, 1,189 empty bands, 150 eV screening cutoff): 12 s on 16 vCPUs (AMD EPYC).", "Our DFT code, DD-RSH-CAM single point (10 atoms, 75 k-points): 19 s on 16 vCPUs (AMD EPYC).", "Our DFT code, DD-RSH-CAM's screened stand-in single point with band energies (10 atoms, 75 k-points, bands at 3 k-points): 32 s on 16 vCPUs (AMD EPYC).", "Its runs, timed or not, include those on the perfect crystal, and any on an element, but not those behind its hull of competing phases."]}}